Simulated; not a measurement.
{"film": "amorphous In–Ga–Zn oxide (In:Ga:Zn = 1:1:4)", "defect": "one added H", "method": "Plane-wave PAW DFT in VASP 6.6.1, with the potentials In_d, Ga_d_GW, Zn, O and H, at 450 eV, in a periodic amorphous cell of about 72 metal atoms, made self-consistent at the one k-point (¼, ¼, ¼). Each run begins with a rough one in PBEsol, which in a charged cell gives a BRMIX warning, as it starts from neutral atoms. Every run is a single point at a structure that r²SCAN relaxed in our DFT code, in a cell that a learned potential had quenched. A defect's structure is a minimum from a search about one site. It needn't be the lowest there, nor its charge the stable one. The cell has one defect for about 100 O, and a uniform background cancels any charge. Its O are matched to the perfect film's by the least movement, which also names any vacant site, and a distance from the defect is from the nearest of that site and its H. r²SCAN and LAK are meta-GGAs, and HSE06 is a screened hybrid. A quadrupole coupling, as NMR sees it, is C_Q = eQV_zz/h, where V_zz is the largest principal value in size of the electric field gradient at the nucleus, with the atoms at rest and no spin. η is that tensor's asymmetry, from 0 to 1, and near 1 the sign of C_Q means little. Q is 2.85783 for ²H, −25.58 for ¹⁷O, 772 for ¹¹⁵In, 107 for ⁷¹Ga and 122 for ⁶⁷Zn, in mb (Pyykkö, Mol. Phys. 116, 1328, 2018), the last good to 8%. The cores are frozen, so their polarisation is left out. The atoms described are any H, any hydroxyl's O, the nearest metal to any H on metal and, where electrons are trapped, the nearby metal or pair of metals whose spheres gain most s electrons in r²SCAN. Beside an H, those must also match the metals that hold the electrons in our DFT code. If that leaves no O or no metal, the most changed one is added, which is that within 4 Å whose 1s level the defect moves most, up or down. In, Ga and Zn count as bonded to O within 2.65, 2.35 and 2.5 Å, and to H within 2.45, 2.2 and 2.25, and H to O within 1.3.", "film's_making": "The film is modelled by 6 cubic, periodic and stoichiometric cells of 156 atoms, with no surface and no hydrogen of their own. A learned potential cooled each from a melt, at 10 K/ps from 1,900 to 700 K, at no pressure. 2 more of this film's cells were dropped for beginning to crystallise. r²SCAN relaxed the cells to zero pressure, though a cube keeps a shear stress of about 1 GPa, and aged them: it put a vacancy (neutral, and +2) or a proton at each O, or a hydride beside each metal atom, relaxed, undid that and relaxed again, and kept any form that was over 0.04 eV lower with no O–O or metal–metal bond. A wider search can still find lower ones. A sputtered or ALD film isn't made so, and its structure may differ.", "known_errors": "Against PySCF's r²SCAN with all electrons in 11 small molecules, the gradients at In, Ga and Zn were on average 10 to 12% too small with the usual potentials, and 2 to 4% with semicore ones, which free the next s and p shells. With either they were about 4% too small at O, and 3% too large at H. In four cells of amorphous InGaZnO₄, semicore potentials raised In's by 10%, Ga's by 9% and Zn's by 4%. No value here is corrected for that. In five defects' cells with the usual potentials, a cutoff of 600 eV or four k-points moved an element's in r²SCAN by under 1% on average. No larger cell was tried, and no second code has repeated a film.", "lab_check": "Against seven measured couplings of Zn, Ga and O in crystalline oxides and hydroxides, r²SCAN's median miss was 20%, which misses our bar of 15%, LAK's 20% and HSE06's 18%. r²SCAN's were 20 to 26% too small at three Ga, 43% at the one Zn, and up to 17% too large at three O. With semicore potentials, which we tried afterwards, its median miss was 18%. We found none at In or H, or in a film.", "series": "Quadrupole couplings: added H atoms in amorphous In–Ga–Zn oxide (In:Ga:Zn = 1:1:4)", "cell": {"name": "cell 2, site 119", "atoms_with_no_defect": "In12 Ga12 Zn48 O84", "side_Å": 12.43, "film's_density_g/cm³": 5.7}, "charge": "+1", "hydrogen_is": "a hydroxyl", "atoms_within_4_Å_of_the_defect_or_described_below,_by_their_numbers_in_this_cell,_xyz_in_Å": "H 156: 0.00 0.00 0.00; O 119: 0.88 0.23 -0.35; O 114: -1.89 -0.08 0.84; Zn 51: -2.20 -0.47 -0.99; Zn 69: 2.03 -1.04 0.98; In 2: 0.92 2.41 -0.11; O 79: 0.72 -0.56 2.53; In 0: 1.20 -0.95 -2.26; Zn 45: -1.09 -1.28 2.15; O 94: 1.40 -2.42 -0.44; O 126: -1.01 -1.06 -2.44; O 154: -1.09 2.72 0.52; Ga 18: -2.21 1.61 1.45; O 137: 0.23 2.33 -2.21; O 152: -1.27 -2.99 1.29; O 155: -2.81 1.22 -1.74; Zn 61: 0.34 1.23 3.29; O 140: 1.55 2.29 2.27; Ga 13: -1.55 2.26 -2.59; O 111: 3.04 2.31 -0.24; O 113: 3.79 -0.06 0.87; Zn 43: 0.32 -3.86 0.61; O 122: -1.69 1.53 3.24", "about_this_form": ["The film doesn't go back once this defect is undone, so its changes include a lasting rearrangement."], "nuclei": [{"nucleus": "²H of atom 156", "is": "a hydroxyl's H", "neighbours_(and_how_many_O_each_metal_has)": "nearest O at 0.977 and 2.07 Å; its O has Zn at 2.16 Å (5 O), In at 2.20 Å (6 O), In at 2.26 Å (6 O)", "C_Q_MHz": {"r²SCAN": 0.262, "LAK": 0.262, "HSE06": 0.263}, "η": {"r²SCAN": 0.02, "LAK": 0.02, "HSE06": 0.02}}, {"nucleus": "¹⁷O of atom 119", "is": "a hydroxyl's O", "neighbours_(and_how_many_O_each_metal_has)": "Zn at 2.16 Å (5 O), In at 2.20 Å (6 O), In at 2.26 Å (6 O); H at 0.977 Å", "from_the_defect_Å": 0.98, "in_the_perfect_film": "Zn at 2.08 Å (4 O), Zn at 2.12 Å (5 O), In at 2.15 Å (6 O), In at 2.18 Å (6 O)", "moved_from_there_Å": 0.24, "in_the_perfect_film_in_r²SCAN": {"C_Q_MHz": 2.11, "η": 0.98}, "C_Q_MHz": {"r²SCAN": -5.63, "LAK": -5.98, "HSE06": -5.62}, "η": {"r²SCAN": 0.55, "LAK": 0.48, "HSE06": 0.59}}, {"nucleus": "¹¹⁵In of atom 0", "is": "the most changed metal within 4 Å", "neighbours": "O at 2.16, 2.18, 2.21, 2.26, 2.35 and 2.39 Å; nearest metal Ga at 3.12 Å", "from_the_defect_Å": 2.72, "in_the_perfect_film": "O at 2.18, 2.18, 2.18, 2.19, 2.37 and 2.38 Å; nearest metal Zn at 3.08 Å", "moved_from_there_Å": 0.07, "in_the_perfect_film_in_r²SCAN": {"C_Q_MHz": 235, "η": 0.25}, "C_Q_MHz": {"r²SCAN": 233, "LAK": 230, "HSE06": 247}, "η": {"r²SCAN": 0.06, "LAK": 0.07, "HSE06": 0.06}}], "other_atoms_within_4_Å": {"columns": "the atom (and its neighbours), its distance from the defect in Å, C_Q in MHz in the perfect film in r²SCAN, the same here in r²SCAN, LAK and HSE06, and η here in r²SCAN", "rows": ["O 114 (GaZn2) 2.07 -2.66 3.85 3.57 4.03 0.64", "Zn 51 (4 O) 2.45 29.6 -15.4 -15.7 -16.2 0.57", "Zn 69 (5 O) 2.48 -6.4 -6.9 -7.0 -6.9 0.62", "In 2 (6 O) 2.58 256 243 242 254 0.20", "O 79 (InZn3) 2.68 2.26 2.25 2.18 2.25 0.18", "Zn 45 (4 O) 2.73 -6.8 -8.2 -8.3 -8.6 0.60", "O 94 (InGaZn2) 2.83 3.12 2.69 2.49 2.85 0.28", "O 126 (InZn3) 2.84 2.75 -2.86 -2.73 -3.00 0.98", "O 154 (In2Ga) 2.98 4.18 4.00 3.66 4.26 0.49", "Ga 18 (4 O) 3.10 -9.4 9.6 9.7 10.1 0.62", "O 137 (InGaZn) 3.22 5.28 5.19 4.83 5.41 0.66", "O 152 (Zn4) 3.49 2.38 2.53 2.44 2.62 0.06", "O 155 (GaZn3) 3.52 -3.41 -3.88 -3.72 -3.99 0.85", "Zn 61 (4 O) 3.53 19.2 19.2 19.6 19.6 0.66", "O 140 (In2Zn2) 3.57 -2.60 -2.29 -2.14 -2.43 0.89", "Ga 13 (4 O) 3.77 16.1 15.8 15.9 16.5 0.87", "O 111 (In3Zn) 3.82 2.46 2.52 2.35 2.69 0.41", "O 113 (In3Zn) 3.89 -2.47 -2.37 -2.22 -2.47 0.46", "Zn 43 (4 O, was 5 O) 3.92 25.2 25.4 26.1 25.8 0.80", "O 122 (InGaZn2) 3.96 3.86 3.74 3.50 3.93 0.46"]}, "run_times": ["r²SCAN ground state, with core levels and field gradients, in VASP, 2 runs (156 to 157 atoms): 629 to 633 s each on 16 vCPUs (AMD EPYC, Intel Xeon).", "LAK ground state, with core levels and field gradients, in VASP (157 atoms): 540 s on 16 vCPUs (AMD EPYC).", "HSE06 ground state, with core levels and field gradients, in VASP (157 atoms): 3,213 s on 16 vCPUs (AMD EPYC)."]}